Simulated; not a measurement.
{"material": "I4/mcm Mo₂B(211) on Fm-3m ScSb(100)", "family": "joints between two conductors", "design": {"substrate": "ScSb", "film": "Mo2B", "fit": 1}, "method": "One abrupt interface between two stoichiometric slabs in vacuum, at 0 K, with the film strained to the substrate. Indices are on the axes of each space group's standard setting. Each crystal was relaxed beforehand in r²SCAN+rVV10 in VASP. The learned potential PET-MAD ranked its faces and endings, and with D3 chose the arrangement, and but for magnetic metals and some other magnets set the film's thinning and inner displacements and each slab's far face, which DFT holds as they are. r²SCAN+rVV10 in our DFT code (PAW, 480 eV, dipole correction) relaxed up to 6 Å on each side of the interface, and the same atoms of each slab alone, for up to three pairs of endings. The values are those of the pair with the highest work of separation less the cost of its two cuts, which is the potential's less what the bare slabs gain in DFT.", "check_against_measurements": {"summary": "The works were compared with published values for 30 pairs. The 6 pairs of solid elements, whose values rest on estimated surface energies, were 0.27 J/m² off (root mean square), but the 24 of a metal on a carbide, nitride or boride, mostly measured as liquid drops and then raised by 28% (the median by which the solid metals' calculated surface energies exceed their liquids' measured surface tensions), were 1.3 J/m² too high on average, and their differences hardly beat predicting none (1.15 against 1.26 J/m²). The work functions of 41 faces, nearly all of elements, were 0.31 eV off, and 0.11 eV too low on average. Works between other compounds, and the distance, are unchecked. About a fifth of the library was added after this comparison: most of its magnets, ordered alloys and semimetals, every crystal of over 24 atoms, and those with Pr, Nd or a noble gas.", "properties": {"work of separation": {"bar": "missed, with an error in a change of 1.18 J/m², against a bar of 0.45 and 1.44 for predicting no change", "least_change_taken_as_resolved": "1.45 J/m²"}, "contact potential": {"bar": "missed, with an error in a change of 0.41 eV, against a bar of 0.30 and 0.82 for predicting no change", "least_change_taken_as_resolved": "0.45 eV"}}}, "warnings": ["Nothing tests how far the two crystals would react in time, or whether this interface could be grown. Other faces, endings or oxygen contents can give very different values."], "substrate": {"formula": "ScSb", "space_group": "Fm-3m", "lattice_lengths_A": [5.872, 5.872, 5.872], "face": "(100)", "cells_in_the_ending": 1, "outer_planes_before_relaxing": "ScSb, ScSb at 2.9 Å", "on_the_relaxed_bare_face": "each element's outermost atom lies at a depth of 0.0 Å for Sb and 0.3 Å for Sc", "bare_work_function_eV": 4.31}, "film": {"formula": "Mo2B", "space_group": "I4/mcm", "lattice_lengths_A": [5.533, 5.533, 4.753], "face": "(211)", "cells_in_the_ending": 1, "outer_planes_before_relaxing": "MoB, Mo₂ at 0.5 Å, MoB at 1.0 Å, MoB at 2.3 Å", "on_the_relaxed_bare_face": "each element's outermost atom lies at a depth of 0.0 Å for B and 0.2 Å for Mo", "note": "The lattice lengths are the unstrained crystal's, and the bare levels the strained film's.", "bare_work_function_eV": 4.73}, "fit": "2 cells of Mo₂B(211) on 4 of ScSb(100), with [11-3] along [011], in 69.0 Å² and 104 atoms; the film is strained by +2.6% and +1.3% in the plane and −1.1% along its normal", "values": {"work_of_separation_J_per_m2": 2.67, "shortest_distance_across_A": 2.32, "contact_potential_eV": 0.42}, "standard_errors": {}, "definitions": {"work_of_separation_J_per_m2": "The energy to part the interface into two relaxed slabs, with the film still strained.", "shortest_distance_across_A": "The shortest distance between an atom of the substrate and one of the film.", "contact_potential_eV": "The film's work function less the substrate's, on the bare faces that join."}, "search": ["the learned potential PET-MAD, with D3's dispersion, relaxed 32 placings, and has a work of separation of 2.80 J/m² for this one", "ScSb ends, before relaxing and in one cell of its face, in ScSb, ScSb at 2.9 Å", "Mo₂B ends, before relaxing and in one cell of its face, in MoB, Mo₂ at 0.5 Å, MoB at 1.0 Å, MoB at 2.3 Å"], "other_endings": [], "bonding": "shortest distance across 2.32 Å (B–Sc, the film's atom first); contacts within 1.17 times their covalent radii and 0.7 Å of both atoms' shortest: B–Sc 5.8 per nm² at 2.32–2.88 Å, Mo–Sb 14.5 per nm² at 2.71–3.23 Å, Mo–Sc 7.3 per nm² at 2.75–3.33 Å", "structure": {"cell_A": [[-8.304, 0.0, 0.0], [-4.152, -8.304, 0.0], [0.0, 0.0, 35.84]], "symbols": "Sc Sb Sc Sb Sc Sb Sc Sb Sc Sb Sc Sb Sc Sb Sc Sb Sc Sb Sc Sb Sc Sb Sc Sb Sc Sb Sc Sb Sc Sb Sc Sb B Mo Mo Mo Mo B B Mo Mo Mo Mo B B Mo Mo Mo Mo B B Mo Mo Mo Mo B B Mo Mo Mo Mo B B Mo Mo Mo Mo B B Mo Mo Mo Mo B B Mo Mo Mo Mo B B Mo Mo Mo Mo B B Mo Mo Mo Mo B B Mo Mo Mo Mo B B Mo Mo Mo Mo B", "substrate_atoms": 32, "positions_from_the_learned_potential_A": [[-6.23, -2.07, 6.93], [-8.3, -4.15, 6.63], [-8.3, -4.15, 9.67], [-6.23, -2.07, 9.76], [-6.26, -2.1, 12.54], [-8.34, -4.15, 12.78], [-7.88, -4.03, 15.87], [-6.09, -1.95, 15.26], [-2.08, -2.07, 6.93], [-4.15, -4.15, 6.63], [-4.15, -4.15, 9.67], [-2.08, -2.07, 9.76], [-2.06, -2.09, 12.69], [-4.12, -4.15, 12.62], [-4.25, -4.11, 15.55], [-2.15, -2.21, 15.92], [-6.23, -6.22, 6.93], [-8.3, -8.3, 6.63], [-8.3, -8.3, 9.67], [-6.23, -6.22, 9.76], [-6.24, -6.18, 12.66], [-8.28, -8.29, 12.59], [-8.35, -8.18, 15.46], [-6.09, -6.36, 15.58], [-10.38, -6.22, 6.93], [-4.15, -8.3, 6.63], [-4.15, -8.3, 9.67], [-10.38, -6.22, 9.76], [-10.38, -6.23, 12.67], [-4.18, -8.29, 12.64], [-8.25, -0.15, 15.56], [-10.42, -6.18, 15.77], [-3.89, -0.52, 29.21], [-12.39, -8.29, 29.01], [-9.52, -6.97, 28.92], [-6.78, -6.85, 28.78], [-5.95, -1.5, 28.6], [-8.4, -4.97, 28.69], [-5.74, -5.39, 27.17], [-3.94, -0.58, 26.98], [-5.25, -7.69, 26.83], [-10.74, -7.51, 26.77], [-7.97, -6.27, 26.46], [-6.11, -1.52, 26.3], [-3.67, -1.9, 25.06], [-7.96, -1.22, 24.9], [-9.28, -8.28, 24.6], [-6.56, -8.24, 24.57], [-5.83, -2.78, 24.22], [-7.91, -6.32, 24.05], [-5.78, -6.65, 22.97], [-3.7, -1.88, 22.79], [-7.15, -4.73, 22.43], [-6.47, -0.56, 22.39], [-7.82, -7.59, 22.1], [-5.84, -2.79, 21.93], [-9.67, -7.3, 20.69], [-5.74, -6.7, 20.59], [-5.0, -1.28, 20.24], [-8.49, -5.3, 20.2], [-11.81, -8.22, 20.01], [-7.99, -7.56, 19.84], [-5.32, -7.99, 18.56], [-9.8, -7.37, 18.36], [-6.97, -6.18, 18.18], [-6.29, -1.9, 17.98], [-3.28, -0.54, 17.98], [-7.82, -0.03, 17.86], [-10.12, -4.67, 29.21], [-6.16, -4.13, 29.01], [-3.29, -2.82, 28.92], [-8.86, -2.69, 28.78], [-3.87, -5.65, 28.6], [-2.17, -0.82, 28.69], [-7.81, -1.24, 27.17], [-10.17, -4.73, 26.98], [-7.32, -3.53, 26.83], [-4.51, -3.36, 26.77], [-1.74, -2.11, 26.46], [-4.03, -5.67, 26.3], [-9.9, -6.05, 25.06], [-5.89, -5.37, 24.9], [-3.06, -4.12, 24.6], [-8.64, -4.09, 24.57], [-3.76, -6.93, 24.22], [-1.68, -2.17, 24.05], [-7.86, -2.5, 22.97], [-9.93, -6.03, 22.79], [-0.91, -0.58, 22.44], [-4.4, -4.71, 22.38], [-9.89, -3.45, 22.11], [-3.79, -6.92, 21.94], [-3.47, -3.16, 20.72], [-7.79, -2.55, 20.59], [-2.94, -5.43, 20.21], [-2.23, -1.15, 20.24], [-5.63, -4.1, 19.97], [-1.73, -3.41, 19.85], [-7.45, -3.88, 18.41], [-3.6, -3.16, 18.44], [-8.98, -1.98, 18.22], [-4.21, -6.08, 17.9], [-9.72, -4.64, 17.91], [-5.72, -4.16, 17.75]], "relaxed_positions_A": [[-6.23, -2.07, 6.93], [-8.3, -4.15, 6.63], [-8.3, -4.15, 9.67], [-6.23, -2.07, 9.76], [-6.23, -2.08, 12.55], [-8.31, -4.16, 12.74], [-7.88, -4.02, 15.88], [-6.13, -1.91, 15.28], [-2.08, -2.07, 6.93], [-4.15, -4.15, 6.63], [-4.15, -4.15, 9.67], [-2.08, -2.07, 9.76], [-2.06, -2.09, 12.69], [-4.13, -4.16, 12.63], [-4.32, -4.07, 15.58], [-2.14, -2.22, 15.93], [-6.23, -6.22, 6.93], [-8.3, -8.3, 6.63], [-8.3, -8.3, 9.67], [-6.23, -6.22, 9.76], [-6.23, -6.21, 12.65], [-8.28, -8.29, 12.6], [-8.38, -8.19, 15.51], [-6.12, -6.34, 15.58], [-10.38, -6.22, 6.93], [-4.15, -8.3, 6.63], [-4.15, -8.3, 9.67], [-10.38, -6.22, 9.76], [-10.38, -6.22, 12.68], [-4.17, -8.3, 12.64], [-8.27, -0.11, 15.6], [-10.45, -6.15, 15.76], [-3.89, -0.52, 29.22], [-12.39, -8.28, 29.02], [-9.52, -6.97, 28.93], [-6.78, -6.84, 28.79], [-5.95, -1.5, 28.62], [-8.4, -4.97, 28.71], [-5.73, -5.39, 27.19], [-3.94, -0.58, 26.99], [-5.24, -7.68, 26.85], [-10.73, -7.51, 26.79], [-7.96, -6.26, 26.47], [-6.1, -1.52, 26.32], [-3.66, -1.9, 25.08], [-7.96, -1.22, 24.91], [-9.28, -8.27, 24.62], [-6.56, -8.24, 24.59], [-5.83, -2.78, 24.24], [-7.91, -6.32, 24.06], [-5.78, -6.65, 22.98], [-3.7, -1.88, 22.8], [-7.14, -4.71, 22.47], [-6.47, -0.58, 22.41], [-7.82, -7.58, 22.1], [-5.78, -2.8, 21.92], [-9.7, -7.3, 20.71], [-5.73, -6.71, 20.6], [-5.01, -1.27, 20.26], [-8.5, -5.3, 20.19], [-11.85, -8.2, 20.02], [-8.02, -7.55, 19.83], [-5.32, -8.01, 18.53], [-9.86, -7.36, 18.37], [-7.0, -6.18, 18.2], [-6.3, -1.89, 17.99], [-3.28, -0.56, 18.0], [-7.81, -0.02, 17.87], [-10.11, -4.67, 29.22], [-6.16, -4.13, 29.02], [-3.29, -2.82, 28.93], [-8.86, -2.69, 28.79], [-3.87, -5.65, 28.62], [-2.17, -0.81, 28.71], [-7.81, -1.24, 27.19], [-10.16, -4.73, 26.99], [-7.32, -3.53, 26.85], [-4.51, -3.36, 26.79], [-1.73, -2.11, 26.47], [-4.03, -5.67, 26.32], [-9.89, -6.05, 25.08], [-5.88, -5.37, 24.91], [-3.05, -4.12, 24.62], [-8.63, -4.09, 24.59], [-3.75, -6.93, 24.24], [-1.68, -2.17, 24.06], [-7.86, -2.5, 22.98], [-9.93, -6.03, 22.8], [-0.9, -0.57, 22.48], [-4.4, -4.74, 22.41], [-9.89, -3.44, 22.11], [-3.77, -6.93, 21.94], [-3.51, -3.15, 20.76], [-7.77, -2.56, 20.61], [-2.94, -5.4, 20.26], [-2.23, -1.17, 20.26], [-5.66, -4.09, 19.96], [-1.72, -3.41, 19.86], [-7.46, -3.89, 18.41], [-3.6, -3.15, 18.47], [-8.96, -1.98, 18.26], [-4.24, -6.08, 17.88], [-9.73, -4.66, 17.92], [-5.71, -4.14, 17.76]], "largest_force_eV_per_A": 0.036}, "run_times": ["structure search with the learned potential PET-MAD and D3 (104 atoms): 229 s on 16 vCPUs (AMD EPYC).", "r²SCAN+rVV10 relaxation of a slab in our DFT code, 3 runs (32 to 104 atoms): 26 to 121 s each on 16 vCPUs (AMD EPYC).", "r²SCAN+rVV10 single point of a slab in our DFT code, 3 runs (32 to 104 atoms): 11 to 174 s each on 16 vCPUs (AMD EPYC)."]}